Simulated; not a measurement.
{"title": "The residual resistivity of amorphous W65C35", "composition, at.%": {"W": 65.0, "C": 35.0}, "series": ["The residual resistivity of amorphous W–C"], "method": "The Kubo–Greenwood formula, summed by our own script on the levels and velocities of plane-wave PAW DFT in VASP 6.6.1, in r²SCAN, PBEsol and LDA, all on structures that PBEsol relaxed at 520 eV on 2×2×2 k-points. Each method has one self-consistent run on each cell, on 8 other inequivalent k-points, at 400 eV, with a Gaussian smearing of 0.1 eV and the PBE PAW datasets C and W. The runs have no spin, and no moments were tried. A periodic cell conducts perfectly by itself, so each one's conductivity, as a mean over directions, was summed with an added scattering rate η of 0.1 to 0.5 eV (a Lorentzian's half width), and fitted to 1/(ρ + aη) + cη. The result is the cells' mean ρ, and the extrapolation is our own. The atoms are at rest, so it leaves out phonons, as well as grain boundaries, surfaces, spin–orbit coupling and localisation beyond the cell.", "structures found by": "Three glasses of 140 atoms in a cube were quenched on the learned potential PET-MAD-XS, which has no spin, with every mass set to 40 u. Each random packing was held at 4200 K for 4 ps, cooled to 1260 K at a fixed volume, in 20 ps, and then further at zero pressure. The learned potential PET-MAD relaxed its atoms, and PBEsol then relaxed those and its volume. That is a far faster quench than any real one, and a deposited film may be less dense, differently ordered, partly crystalline or of several phases.", "our tests": "We haven't tested the size of the glass's cell, or the speed of its quench.", "lab check": "This method missed its lab check on glasses. r²SCAN (or PBEsol, for one with moments) was off by a factor of 1.5 on average, where our limit for passing is 1.35, against the measured resistivities of 14 amorphous alloys of transition metals with Si, Al or N. It was too low for 12 of them, and sevenfold too low for the richest in Si. It also put two of Ti with Si in the wrong order, among three pairs that differ only in composition. All were of two elements, only one had N, and none had Cu, Ru, Rh, Ir, B, C, O or two transition metals.", "results": {"r²SCAN": {"the residual resistivity, in µΩ·cm": 154, "the same from each cell alone, µΩ·cm": [158, 162, 141], "the same from η of 0.2 to 0.6 eV, µΩ·cm": 154, "states at the Fermi level, per eV and atom": 0.44}, "PBEsol": {"the residual resistivity, in µΩ·cm": 149, "the same from each cell alone, µΩ·cm": [151, 157, 138], "the same from η of 0.2 to 0.6 eV, µΩ·cm": 149, "states at the Fermi level, per eV and atom": 0.47}, "LDA": {"the residual resistivity, in µΩ·cm": 148, "the same from each cell alone, µΩ·cm": [150, 156, 137], "the same from η of 0.2 to 0.6 eV, µΩ·cm": 148, "states at the Fermi level, per eV and atom": 0.47}}, "the methods' range, as % of their mean": 4, "each element's rough share of the states at the Fermi level within the atoms' spheres, in r²SCAN, %": {"W": 94, "C": 6}, "the relaxed cells, in PBEsol": {"density, g/cm³": 16.6, "shortest and typical distance from an atom of the first element to the nearest of the second, Å": {"C–C": [1.43, 2.79], "C–W": [1.97, 2.08], "W–W": [2.48, 2.7]}}, "the first cell": {"vectors, Å": [[12.039, 0.0, 0.0], [0.0, 12.039, 0.0], [0.0, 0.0, 12.039]], "atoms, Å": [["C", 3.01, 3.82, 0.36], ["C", 4.05, 9.37, 6.39], ["C", 0.07, 11.04, 0.8], ["C", 4.65, 1.42, 9.67], ["C", 1.3, 8.84, 1.49], ["C", 4.66, 6.95, 1.87], ["C", 4.05, 11.03, 8.45], ["C", 9.03, 10.25, 0.16], ["C", 3.56, 4.38, 6.09], ["C", 11.15, 7.43, 6.96], ["C", 11.37, 5.11, 8.97], ["C", 3.18, 3.81, 9.4], ["C", 9.86, 6.72, 11.64], ["C", 11.56, 2.66, 2.75], ["C", 5.28, 5.0, 10.93], ["C", 5.94, 6.85, 4.43], ["C", 2.25, 7.45, 4.98], ["C", 6.3, 3.53, 6.85], ["C", 11.84, 12.0, 5.17], ["C", 0.84, 2.09, 0.54], ["C", 10.81, 10.73, 9.13], ["C", 1.2, 5.75, 1.75], ["C", 4.04, 1.53, 6.6], ["C", 11.14, 6.18, 3.2], ["C", 7.67, 0.92, 9.58], ["C", 10.41, 1.41, 0.15], ["C", 8.07, 6.91, 2.51], ["C", 10.06, 9.79, 4.07], ["C", 1.42, 9.56, 2.72], ["C", 10.1, 4.24, 4.85], ["C", 5.29, 6.29, 7.54], ["C", 7.83, 8.89, 5.85], ["C", 5.48, 1.06, 3.56], ["C", 8.56, 11.26, 2.56], ["C", 7.73, 2.29, 4.85], ["C", 3.32, 0.53, 1.14], ["C", 4.45, 8.57, 9.9], ["C", 10.71, 1.64, 7.18], ["C", 8.74, 3.79, 11.92], ["C", 8.29, 6.14, 6.66], ["C", 10.11, 7.78, 9.38], ["C", 7.04, 10.29, 8.83], ["C", 1.27, 3.56, 4.83], ["C", 1.64, 1.3, 9.96], ["C", 1.49, 9.54, 9.5], ["C", 3.31, 11.5, 4.54], ["C", 6.29, 8.69, 0.5], ["C", 5.98, 11.88, 12.01], ["C", 6.39, 11.19, 5.12], ["W", 0.95, 7.41, 3.23], ["W", 11.8, 2.04, 10.73], ["W", 8.42, 8.22, 0.82], ["W", 2.86, 9.48, 4.68], ["W", 10.11, 11.92, 4.13], ["W", 9.69, 0.47, 8.78], ["W", 0.67, 9.54, 11.54], ["W", 8.96, 2.07, 10.84], ["W", 10.3, 8.79, 11.15], ["W", 7.93, 6.99, 4.81], ["W", 0.67, 11.47, 9.4], ["W", 6.63, 8.87, 10.51], ["W", 7.43, 0.59, 3.68], ["W", 3.69, 1.47, 4.38], ["W", 11.02, 6.13, 5.26], ["W", 3.48, 7.46, 6.77], ["W", 9.24, 5.14, 3.22], ["W", 9.94, 8.89, 6.03], ["W", 6.18, 1.69, 11.01], ["W", 2.29, 2.78, 6.47], ["W", 2.29, 11.57, 2.77], ["W", 7.76, 10.96, 6.76], ["W", 6.1, 3.08, 3.8], ["W", 0.42, 4.47, 3.13], ["W", 11.78, 8.84, 8.55], ["W", 9.06, 9.62, 8.86], ["W", 2.3, 9.98, 7.54], ["W", 5.07, 10.9, 3.42], ["W", 7.39, 7.89, 7.55], ["W", 3.23, 5.4, 1.76], ["W", 1.03, 3.95, 9.29], ["W", 10.43, 3.32, 1.15], ["W", 7.09, 5.17, 8.07], ["W", 4.52, 11.41, 6.28], ["W", 5.73, 8.85, 5.27], ["W", 10.58, 11.51, 11.26], ["W", 10.35, 4.66, 10.79], ["W", 11.45, 3.49, 6.12], ["W", 5.45, 5.21, 5.77], ["W", 8.82, 0.76, 1.26], ["W", 4.2, 10.81, 0.64], ["W", 9.62, 2.49, 3.68], ["W", 2.39, 7.64, 9.51], ["W", 3.27, 10.29, 10.23], ["W", 0.73, 8.37, 6.02], ["W", 3.29, 5.22, 7.98], ["W", 1.66, 7.2, 0.33], ["W", 0.92, 4.25, 0.2], ["W", 10.29, 10.3, 1.85], ["W", 6.09, 6.48, 0.24], ["W", 4.74, 2.88, 8.12], ["W", 7.79, 11.34, 10.81], ["W", 3.38, 8.79, 2.19], ["W", 11.19, 6.2, 1.11], ["W", 3.51, 4.07, 4.03], ["W", 8.3, 6.92, 10.19], ["W", 6.24, 8.23, 2.58], ["W", 2.54, 2.33, 1.76], ["W", 5.19, 9.36, 8.17], ["W", 0.44, 1.68, 8.06], ["W", 7.54, 2.52, 8.32], ["W", 1.68, 11.93, 5.85], ["W", 8.19, 4.1, 5.83], ["W", 3.27, 2.41, 10.79], ["W", 9.83, 6.21, 8.06], ["W", 4.13, 8.07, 11.87], ["W", 0.06, 10.06, 4.19], ["W", 6.26, 1.37, 6.18], ["W", 11.1, 11.15, 6.93], ["W", 11.63, 0.78, 1.78], ["W", 3.23, 5.32, 10.9], ["W", 3.08, 0.73, 8.43], ["W", 5.94, 0.08, 8.64], ["W", 5.29, 6.65, 9.58], ["W", 1.64, 0.21, 11.9], ["W", 11.98, 6.7, 10.43], ["W", 8.48, 5.6, 0.75], ["W", 7.16, 4.32, 10.62], ["W", 7.6, 3.07, 1.51], ["W", 5.11, 3.74, 0.6], ["W", 9.96, 7.91, 3.2], ["W", 1.73, 5.5, 5.52], ["W", 7.94, 9.92, 4.01], ["W", 7.0, 10.6, 1.26], ["W", 9.0, 1.26, 6.19], ["W", 0.6, 1.7, 4.15], ["W", 3.94, 6.86, 4.0], ["W", 0.69, 6.18, 7.79], ["W", 6.3, 5.49, 2.77], ["W", 10.06, 3.35, 8.44], ["W", 5.33, 1.18, 1.52]]}, "notes_on_the_results": {"doubts": ["Up to 2 of a cell's light atoms ended within 1.6 Å of another, and so are bonded to each other."]}, "run_times": ["melting and quenching, on the learned potential PET-MAD-XS, 3 runs (140 atoms): 1,580 to 1,606 s each on 4 vCPUs (AMD EPYC).", "relaxations with the learned potential PET-MAD, and not DFT, 3 runs (140 atoms): 38 to 48 s each on 4 vCPUs (Intel Xeon).", "PBEsol relaxation, in VASP, 7 runs (140 atoms): 160 to 11,351 s each on 32 vCPUs (AMD EPYC, Intel Xeon).", "r²SCAN single point with optical matrix elements, in VASP, 3 runs (140 atoms): 633 to 833 s each on 32 vCPUs (AMD EPYC, Intel Xeon).", "PBEsol single point with optical matrix elements, in VASP, 3 runs (140 atoms): 627 to 687 s each on 32 vCPUs (AMD EPYC, Intel Xeon).", "LDA single point with optical matrix elements, in VASP, 3 runs (140 atoms): 547 to 759 s each on 32 vCPUs (AMD EPYC)."]}